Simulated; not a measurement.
{"formula": "Fe14IrGe", "space_group": "Cmmm", "property": "magnetic ground state among collinear orders", "method": {"name": "r²SCAN", "program": "dft", "known_error": "On metals of V to Ni other than oxides and halides in our tests, it told rightly whether a magnet has a net moment or is an antiferromagnet in 82 of 96, made strong magnets' net moments 14% too large on average, and gave moments to 13 of 22 that have no magnetic order. Its competing phases and elements may have used any of our builds. Put on one zero, their energies agreed within 0.13 meV per atom in nine of ten, but about one magnetic run in fifty ended in another state."}, "notes": ["The moments are spins alone, and a site's is that within a sphere whose radius is about 0.4 of its atom's shortest bond.", "A label such as Fe1 counts that element's sites, in the structure's order.", "The values with spin–orbit coupling rest on a further run, with no atom moved and the spins started along c. All the others leave it out.", "Moments that are too large can reverse the polarisation's sign, as they do in iron.", "r²SCAN puts the magnetic metals Cr, Fe and Co too low in energy beside many of their compounds, so one that has been made can seem unstable, most of all where that element is among its competing phases.", "In our tests r²SCAN made most magnetic metals' net moments too large, a few by over half. A weak moment can be several times too large, and even a large one may not be real.", "The magnetic orders were compared without spin–orbit coupling, which is strong on Ir, and can change which is lowest."], "caution": "Some of these results are doubtful; see the notes after them.", "structure": {"cell": {"a": 5.842, "b": 8.176, "c": 8.13}, "sites": [["Fe", "2a", 0, 0, 0], ["Fe", "2b", 0.5, 0, 0], ["Fe", "4e", 0.25, 0.25, 0], ["Fe", "4f", 0.25, 0.25, 0.5], ["Fe", "8n", 0, 0.248, 0.25], ["Fe", "8o", 0.2505, 0, 0.2422], ["Ir", "2c", 0.5, 0, 0.5], ["Ge", "2d", 0, 0, 0.5]], "relaxed_in": "r²SCAN", "starting_structure": "a calculated one from the Alexandria database"}, "values": {"magnetic_order": "ferromagnetic", "kind_of_order_is_decided_in_this_method": true, "net_moment_μB_per_formula_unit": 38.27, "magnetisation_T": 2.3, "site_moments_μB": {"Fe1": 2.78, "Fe2": 2.74, "Fe3": 2.88, "Fe4": 2.77, "Fe5": 2.81, "Fe6": 2.83, "Ir": 0.8, "Ge": -0.09}, "spin_polarisation_at_fermi_level_percent": -45, "with_spin_orbit": {"sizes_of_spin_moments_μB": {"Fe": {"from": 2.76, "to": 2.89}, "Ir": 0.79}, "net_spin_moment_μB_per_formula_unit": 38.51}, "without_it_on_the_same_k_points": {"sizes_of_spin_moments_μB": {"Fe": {"from": 2.76, "to": 2.9}, "Ir": 0.82}, "net_spin_moment_μB_per_formula_unit": 38.59}, "list_of_orders": [{"order": "parallel spins", "energy_meV_per_magnetic_atom": 0}, {"order": "spins opposed in none of the Fe2–Fe6 pairs at 2.45 Å, none of the Fe1–Fe6 pairs at 2.45 Å, half of the Fe4–Fe5 pairs at 2.50 Å and all of the Fe4–Fe4 pairs at 2.92 Å", "energy_meV_per_magnetic_atom": 62}, {"order": "spins opposed in none of the Fe2–Fe6 pairs at 2.45 Å, none of the Fe1–Fe6 pairs at 2.45 Å, half of the Fe4–Fe5 pairs at 2.50 Å and none of the Fe4–Fe4 pairs at 2.92 Å", "energy_meV_per_magnetic_atom": 63}, {"order": "spins opposed in all of the Fe2–Fe6 pairs at 2.45 Å, none of the Fe1–Fe6 pairs at 2.45 Å, none of the Fe4–Fe5 pairs at 2.50 Å and none of the Fe4–Fe4 pairs at 2.92 Å", "energy_meV_per_magnetic_atom": 109}]}, "ground_state": {"method": "r²SCAN", "program": "dft", "energy_above_hull_meV_per_atom": 27}, "notes_on_the_results": {"notes": ["By their coarse meshes of k-points, the list's energies can be several meV off.", "The polarisation is averaged over about 0.1 eV, and is negative since it favours the minority spin.", "This is the lowest state found from 42 collinear starts. The list's distances and energies, per Fe, are from rougher runs with fewer k-points, on the structure relaxed from parallel spins. With the two compared states relaxed and with the full k-points, the best other state (spins opposed in none of the Fe2–Fe6 pairs at 2.45 Å, none of Fe1–Fe6 at 2.45 Å, half of Fe4–Fe5 at 2.50 Å and none of Fe4–Fe4 at 2.92 Å) lies 58 meV per Fe higher. The list leaves out further states, from +110 up."]}}